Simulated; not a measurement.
{"material": "Ti₂AlC on Si(111)", "family": "metallic compounds on silicon and germanium", "design": {"semiconductor": "Si", "face": "(111)", "contact": "Ti2AlC"}, "name": "Ti₂AlC on Si(111)", "semiconductor": "Si", "semiconductor_face": "(111)", "contact": "Ti2AlC", "contact_structure": "MAX phase", "contact_space_group": "P6_3/mmc", "spin": "none, so any magnetic order is left out", "terminating_element": null, "segregated_element": null, "method": "Periodic cells of alternating semiconductor and contact, each with two interfaces and its own orientation of the contact, which takes the strain. The learned potential PET-MAD chose each cell's endings and arrangement. Our DFT code then relaxed all but the semiconductor's middle in r²SCAN (PAW, 480 eV). A barrier joins r²SCAN's Fermi level to the bulk's HSE06 band edges through the electrostatic potential in that middle, with spin–orbit coupling in the valence edge. It and the interface energy are means of the cell's two interfaces. The interface energy is against the bulk semiconductor and the strained contact, whose strain energy is the learned potential's, at the chemical potentials given, which are in the middle of any range that is left free, and against the pure element for any added atoms. That with no reservoir has each cell at the potentials that favour it least, of those that the two crystals allow. A relaxation has settled once its forces are under 0.12 eV/Å and the next step promises under 0.03 eV, or once they are under 0.35 eV/Å and two steps have gained under 0.03 eV.", "check_against_measurements": {"summary": "This method failed its comparison with measurements on such contacts. Against published barriers of 12 compound contacts on Si and Ge, half of them sputtered nitrides and most with one reading, it was 0.30 eV off (root mean square). The difference between two contacts was 0.36 eV off, which is worse than the 0.26 eV of predicting none, and had the right sign in only 7 of 18 pairs that differ by 0.2 eV or more. Three of the nitrides, including the worst miss, had an amorphous layer at the interface, which the calculation lacks, but it fails without them too. SiGe and interface energies are unchecked. So these values are this method's, and aren't known to be a real contact's.", "properties": {}}, "notes": ["every interface is clean and at 0 K; the search lets the outer 3 to 4 Å of each crystal mix, which for a reactive metal can take up most or all of the contact, as that may be only 11 Å thick", "the search is short and can miss the lowest arrangement, and the barriers have no image lowering or band bending", "the k-mesh is shifted to leave out the zone's centre, so states at a band's very edge aren't sampled; a negative barrier means that the Fermi level lies in the band, and its size is rough", "VASP supplied the band edges' small steps from the k-mesh to the true extrema, and the spin–orbit shift"], "caution": "Some of these results are doubtful; see the notes after them.", "electron_barrier_eV": 0.09, "hole_barrier_eV": 1.03, "hse06_band_gap_eV": 1.12, "interface_energy_J_per_m2": -0.11, "interface_energy_with_no_reservoir_J_per_m2": 1.63, "values_are": "means over the cells", "cells_without_a_result": 0, "barrier_standard_error_eV": 0.1, "barrier_standard_error_is": "from the 0.14 eV by which such a contact's cells usually scatter", "chemical_potentials_against_the_elements_eV": {"Si": 0.0, "Ti": -0.55, "Al": -1.1, "C": -1.1}, "cells": [{"contact_face": "(0001)", "contact_strains_percent": [-3.8, -3.8], "area_angstrom2": 89.7, "formula": "C48Al36Si108Ti100", "electron_barrier_eV": 0.18, "hole_barrier_eV": 0.94, "interface_energy_J_per_m2": -0.11, "depth_of_the_deepest_atom_whose_bonding_differs_from_the_bulks_angstrom": 4.0, "k_mesh": [4, 4, 1], "largest_force_eV_per_angstrom": 0.035, "relaxation_settled": true, "thickest_mixed_layer_angstrom": 1.1, "contact_atoms": 184, "contact_atoms_over_3.6_angstrom_from_the_semiconductors": 139, "structure_from_the_learned_potential": {"lattice_angstrom": [[-1.923, 9.993, 0.0], [-7.693, -6.662, 0.0], [2.73, 3.254, 49.013]], "species": ["Ti", "Ti", "Ti", "Ti", "Ti", "Ti", "Ti", "Ti", "Ti", "Ti", "Ti", "Ti", "C", "C", "C", "C", "C", "C", "C", "C", "C", "C", "C", "C", "Ti", "Ti", "Ti", "Ti", "Ti", "Ti", "Ti", "Ti", "Ti", "Ti", "Ti", "Ti", "Si", "Si", "Si", "Si", "Si", "Si", "Si", "Si", "Si", "Si", "Si", "Si", "Ti", "Ti", "Si", "Si", "Si", "Si", "Si", "Si", "Si", "Si", "Si", "Si", "Si", "Si", "Si", "Si", "Si", "Si", "Si", "Si", "Si", "Si", "Si", "Si", "Si", "Si", "Si", "Si", "Si", "Si", "Si", "Si", "Si", "Si", "Si", "Si", "Si", "Si", "Si", "Si", "Si", "Si", "Si", "Si", "Si", "Si", "Si", "Si", "Si", "Si", "Si", "Si", "Si", "Si", "Si", "Si", "Si", "Si", "Si", "Si", "Si", "Si", "Si", "Si", "Si", "Si", "Si", "Si", "Si", "Si", "Si", "Si", "Si", "Si", "Si", "Si", "Si", "Si", "Si", "Si", "Si", "Si", "Si", "Si", "Si", "Si", "Ti", "Ti", "Si", "Si", "Si", "Si", "Si", "Si", "Si", "Si", "Si", "Si", "Si", "Si", "Ti", "Ti", "Ti", "Ti", "Ti", "Ti", "Ti", "Ti", "Ti", "Ti", "Ti", "Ti", "C", "C", "C", "C", "C", "C", "C", "C", "C", "C", "C", "C", "Ti", "Ti", "Ti", "Ti", "Ti", "Ti", "Ti", "Ti", "Ti", "Ti", "Ti", "Ti", "Al", "Al", "Al", "Al", "Al", "Al", "Al", "Al", "Al", "Al", "Al", "Al", "Ti", "Ti", "Ti", "Ti", "Ti", "Ti", "Ti", "Ti", "Ti", "Ti", "Ti", "Ti", "C", "C", "C", "C", "C", "C", "C", "C", "C", "C", "C", "C", "Ti", "Ti", "Ti", "Ti", "Ti", "Ti", "Ti", "Ti", "Ti", "Ti", "Ti", "Ti", "Al", "Al", "Al", "Al", "Al", "Al", "Al", "Al", "Al", "Al", "Al", "Al", "Ti", "Ti", "Ti", "Ti", "Ti", "Ti", "Ti", "Ti", "Ti", "Ti", "Ti", "Ti", "C", "C", "C", "C", "C", "C", "C", "C", "C", "C", "C", "C", "Ti", "Ti", "Ti", "Ti", "Ti", "Ti", "Ti", "Ti", "Ti", "Ti", "Ti", "Ti", "Al", "Al", "Al", "Al", "Al", "Al", "Al", "Al", "Al", "Al", "Al", "Al"], "cartesian_positions_angstrom": [[-2.16, 8.65, -15.252], [-6.993, -5.21, -15.247], [-3.118, 5.872, -15.242], [-6.026, 5.331, -15.236], [-2.209, 0.864, -15.238], [-1.224, 3.664, -15.229], [-3.134, -1.883, -15.222], [-4.13, 3.091, -15.22], [-6.97, 2.563, -15.216], [-7.923, -0.24, -15.199], [-6.032, -2.445, -15.201], [-5.066, 0.322, -15.176], [-0.599, 0.313, -14.104], [-3.418, 7.545, -14.095], [-2.532, 2.527, -14.09], [-8.247, 1.454, -14.072], [-4.422, 4.755, -14.067], [-4.412, -3.006, -14.057], [-7.311, 4.247, -14.054], [-7.335, -3.557, -14.055], [-1.522, 5.329, -14.046], [-5.392, 2.011, -14.007], [-3.455, -0.227, -14.0], [-6.336, -0.813, -13.969], [-4.665, 6.421, -12.93], [-8.616, 3.166, -12.918], [-0.968, 1.952, -12.923], [-2.816, 4.182, -12.901], [-1.803, 7.027, -12.821], [-5.733, -4.075, -12.825], [-6.646, 0.877, -12.824], [-1.822, -0.83, -12.804], [-4.693, -1.37, -12.798], [-5.758, 3.726, -12.766], [-3.813, 1.43, -12.747], [-7.643, -1.929, -12.719], [-5.954, 5.878, -10.928], [-7.763, 2.021, -10.866], [-2.054, 5.452, -10.852], [-7.466, -4.24, -10.784], [-2.259, 2.71, -10.688], [-3.644, 7.281, -10.664], [-0.344, -0.191, -10.65], [-5.15, 0.076, -10.665], [-2.738, 0.337, -10.618], [-5.874, -2.368, -10.619], [-7.61, -0.332, -10.53], [-5.435, 2.423, -10.532], [-4.111, 4.457, -9.994], [-7.532, 4.276, -9.932], [-5.766, -3.256, -8.39], [-3.775, -0.024, -8.355], [-1.96, 3.306, -8.339], [-3.842, 6.78, -8.335], [-1.951, 9.963, -8.274], [-5.724, 3.264, -8.219], [-7.654, -0.038, -8.198], [-3.852, -2.202, -7.476], [-7.721, -2.268, -7.469], [-1.928, 1.121, -7.446], [-1.884, 7.754, -7.452], [-3.833, 4.498, -7.454], [-5.699, 1.054, -7.45], [-7.697, 4.457, -7.444], [-7.693, -2.221, -5.104], [-1.923, 7.773, -5.104], [-5.77, 1.11, -5.104], [-7.693, 4.442, -5.104], [-1.923, 1.11, -5.104], [-3.846, 4.442, -5.104], [-3.846, -2.221, -5.104], [-5.77, -1.11, -4.318], [-7.693, 2.221, -4.318], [-3.846, 2.221, -4.318], [-5.77, 5.552, -4.318], [-7.693, -4.442, -4.318], [-1.923, 5.552, -4.318], [-1.923, -1.11, -4.318], [-5.77, -1.11, -1.963], [-7.693, 2.221, -1.963], [-3.846, 2.221, -1.963], [-5.77, 5.552, -1.963], [-7.693, -4.442, -1.963], [-1.923, 5.552, -1.963], [-1.923, -1.11, -1.963], [-3.846, 0.0, -1.178], [-5.77, 3.331, -1.178], [-1.923, 3.331, -1.178], [-3.846, 6.662, -1.178], [-5.77, -3.331, -1.178], [-7.693, 0.0, -1.178], [-1.923, 9.993, -1.178], [-3.846, 0.0, 1.178], [-5.77, 3.331, 1.178], [-1.923, 3.331, 1.178], [-3.846, 6.662, 1.178], [-5.77, -3.331, 1.178], [-7.693, 0.0, 1.178], [-1.923, 9.993, 1.178], [-1.923, 1.11, 1.963], [-3.846, 4.442, 1.963], [-7.693, -2.221, 1.963], [-1.923, 7.773, 1.963], [-3.846, -2.221, 1.963], [-5.77, 1.11, 1.963], [-7.693, 4.442, 1.963], [-1.923, 1.11, 4.318], [-3.846, 4.442, 4.318], [-7.693, -2.221, 4.318], [-1.923, 7.773, 4.318], [-3.846, -2.221, 4.318], [-5.77, 1.11, 4.318], [-7.693, 4.442, 4.318], [-7.693, -4.442, 5.104], [-1.923, 5.552, 5.104], [-5.77, -1.11, 5.104], [-7.693, 2.221, 5.104], [-1.923, -1.11, 5.104], [-3.846, 2.221, 5.104], [-5.77, 5.552, 5.104], [-3.846, 2.193, 7.436], [-5.711, -1.053, 7.451], [-7.766, -4.388, 7.447], [-1.964, 5.548, 7.457], [-5.799, 5.536, 7.459], [-7.688, 2.212, 7.47], [-1.924, -1.137, 7.483], [-5.801, -3.293, 8.106], [-7.708, -0.083, 8.257], [-7.704, -6.58, 8.271], [-5.732, 3.316, 8.314], [-2.009, 3.372, 8.326], [-3.879, 6.584, 8.348], [-3.8, 0.04, 8.405], [-7.842, 2.32, 10.018], [-1.658, -0.99, 10.059], [-5.769, -3.072, 10.412], [-7.712, -0.784, 10.511], [-2.895, 3.236, 10.59], [-8.142, -3.272, 10.616], [-7.894, -5.665, 10.62], [-4.087, 6.24, 10.701], [-5.387, 3.151, 10.722], [-3.375, 0.834, 10.722], [-5.867, 0.667, 10.745], [-3.844, -1.909, 10.808], [-7.4, 4.663, 10.822], [-1.823, 7.412, 10.928], [-5.851, -1.381, 12.679], [-1.95, 1.915, 12.718], [-1.088, 4.722, 12.763], [-3.958, 4.19, 12.776], [-6.818, -4.193, 12.788], [-5.888, 6.346, 12.782], [-1.949, 9.622, 12.789], [-7.745, 0.801, 12.818], [-2.961, -0.814, 12.87], [-4.845, 1.404, 12.894], [-6.786, 3.538, 12.927], [-3.021, 6.946, 12.98], [-5.54, -3.058, 13.978], [-0.725, 3.044, 13.986], [-7.451, -0.861, 13.987], [-1.646, 0.268, 14.005], [-3.562, 2.506, 14.009], [-4.573, -0.297, 14.014], [-2.657, 5.252, 14.033], [-8.416, 4.129, 14.036], [-5.533, 4.706, 14.041], [-4.62, 7.487, 14.072], [-6.469, 1.899, 14.085], [-1.667, 8.021, 14.096], [-7.135, -2.514, 15.154], [-0.397, 1.377, 15.186], [-2.313, 3.592, 15.188], [-3.265, 0.827, 15.203], [-7.143, 5.269, 15.203], [-4.281, -1.956, 15.203], [-6.165, 0.233, 15.209], [-1.351, 6.348, 15.217], [-5.179, 3.042, 15.234], [-3.293, 8.605, 15.234], [-4.265, 5.809, 15.234], [-8.086, 2.473, 15.242], [-7.771, 0.804, 17.522], [-6.818, -4.175, 17.508], [-2.007, 9.707, 17.519], [-2.968, 6.919, 17.523], [-3.918, 4.148, 17.52], [-1.038, 4.693, 17.513], [-2.001, 1.929, 17.51], [-2.977, -0.846, 17.517], [-5.863, 6.37, 17.517], [-6.81, 3.598, 17.521], [-4.884, 1.364, 17.515], [-5.863, -1.414, 17.515], [-1.367, 6.361, 19.824], [-0.406, 1.367, 19.825], [-3.291, 8.584, 19.822], [-4.253, 5.807, 19.823], [-5.212, 3.031, 19.822], [-2.327, 3.586, 19.826], [-3.29, 0.811, 19.824], [-4.254, -1.966, 19.825], [-7.138, 5.253, 19.824], [-8.098, 2.476, 19.822], [-6.175, 0.254, 19.824], [-7.138, -2.522, 19.828], [-1.688, 8.028, 21.004], [-0.726, 3.031, 21.009], [-1.687, 0.256, 21.006], [-4.573, 7.473, 21.005], [-5.534, 4.697, 21.005], [-2.649, 5.252, 21.007], [-3.61, 2.476, 21.006], [-4.572, -0.3, 21.007], [-5.534, -3.076, 21.008], [-8.419, 4.142, 21.006], [-6.495, 1.921, 21.005], [-7.457, -0.855, 21.008], [-7.777, 0.812, 22.192], [-6.815, -4.186, 22.194], [-2.007, 9.694, 22.192], [-2.969, 6.919, 22.192], [-3.931, 4.142, 22.192], [-1.046, 4.698, 22.194], [-2.008, 1.921, 22.194], [-2.969, -0.854, 22.192], [-5.854, 6.363, 22.193], [-6.816, 3.587, 22.192], [-4.892, 1.367, 22.192], [-5.854, -1.409, 22.194], [-1.367, 6.368, 24.5], [-0.405, 1.37, 24.5], [-3.29, 8.588, 24.499], [-4.252, 5.812, 24.499], [-5.214, 3.036, 24.499], [-2.329, 3.591, 24.5], [-3.29, 0.815, 24.5], [-4.252, -1.961, 24.5], [-7.136, 5.257, 24.5], [-8.098, 2.481, 24.499], [-6.175, 0.261, 24.5], [-7.136, -2.516, 24.5], [-7.776, 0.811, 26.806], [-6.814, -4.186, 26.806], [-2.006, 9.694, 26.806], [-2.968, 6.918, 26.806], [-3.93, 4.142, 26.804], [-1.044, 4.697, 26.805], [-2.006, 1.921, 26.805], [-2.968, -0.855, 26.806], [-5.853, 6.363, 26.806], [-6.814, 3.587, 26.806], [-4.891, 1.366, 26.805], [-5.852, -1.41, 26.806], [-1.685, 8.026, 27.987], [-0.724, 3.03, 27.985], [-1.685, 0.254, 27.986], [-4.57, 7.471, 27.987], [-5.531, 4.695, 27.986], [-2.647, 5.25, 27.985], [-3.608, 2.474, 27.985], [-4.57, -0.301, 27.986], [-5.532, -3.077, 27.987], [-8.416, 4.14, 27.987], [-6.493, 1.92, 27.986], [-7.455, -0.856, 27.986], [-1.366, 6.36, 29.173], [-0.404, 1.365, 29.174], [-3.288, 8.583, 29.174], [-4.249, 5.806, 29.173], [-5.209, 3.03, 29.173], [-2.328, 3.585, 29.172], [-3.288, 0.811, 29.173], [-4.25, -1.965, 29.175], [-7.133, 5.251, 29.174], [-8.095, 2.475, 29.175], [-6.173, 0.255, 29.174], [-7.137, -2.522, 29.174], [-7.784, 0.804, 31.476], [-6.819, -4.19, 31.475], [-2.007, 9.696, 31.479], [-2.973, 6.918, 31.477], [-3.926, 4.138, 31.492], [-1.063, 4.69, 31.485], [-2.014, 1.925, 31.493], [-2.972, -0.846, 31.481], [-5.848, 6.365, 31.473], [-6.801, 3.578, 31.478], [-4.89, 1.368, 31.487], [-5.865, -1.41, 31.476]]}, "structure_relaxed_in_r2scan": {"lattice_angstrom": [[-1.923, 9.993, 0.0], [-7.693, -6.662, 0.0], [2.76, 3.34, 49.01]], "species": ["Ti", "Ti", "Ti", "Ti", "Ti", "Ti", "Ti", "Ti", "Ti", "Ti", "Ti", "Ti", "C", "C", "C", "C", "C", "C", "C", "C", "C", "C", "C", "C", "Ti", "Ti", "Ti", "Ti", "Ti", "Ti", "Ti", "Ti", "Ti", "Ti", "Ti", "Ti", "Si", "Si", "Si", "Si", "Si", "Si", "Si", "Si", "Si", "Si", "Si", "Si", "Ti", "Ti", "Si", "Si", "Si", "Si", "Si", "Si", "Si", "Si", "Si", "Si", "Si", "Si", "Si", "Si", "Si", "Si", "Si", "Si", "Si", "Si", "Si", "Si", "Si", "Si", "Si", "Si", "Si", "Si", "Si", "Si", "Si", "Si", "Si", "Si", "Si", "Si", "Si", "Si", "Si", "Si", "Si", "Si", "Si", "Si", "Si", "Si", "Si", "Si", "Si", "Si", "Si", "Si", "Si", "Si", "Si", "Si", "Si", "Si", "Si", "Si", "Si", "Si", "Si", "Si", "Si", "Si", "Si", "Si", "Si", "Si", "Si", "Si", "Si", "Si", "Si", "Si", "Si", "Si", "Si", "Si", "Si", "Si", "Si", "Si", "Ti", "Ti", "Si", "Si", "Si", "Si", "Si", "Si", "Si", "Si", "Si", "Si", "Si", "Si", "Ti", "Ti", "Ti", "Ti", "Ti", "Ti", "Ti", "Ti", "Ti", "Ti", "Ti", "Ti", "C", "C", "C", "C", "C", "C", "C", "C", "C", "C", "C", "C", "Ti", "Ti", "Ti", "Ti", "Ti", "Ti", "Ti", "Ti", "Ti", "Ti", "Ti", "Ti", "Al", "Al", "Al", "Al", "Al", "Al", "Al", "Al", "Al", "Al", "Al", "Al", "Ti", "Ti", "Ti", "Ti", "Ti", "Ti", "Ti", "Ti", "Ti", "Ti", "Ti", "Ti", "C", "C", "C", "C", "C", "C", "C", "C", "C", "C", "C", "C", "Ti", "Ti", "Ti", "Ti", "Ti", "Ti", "Ti", "Ti", "Ti", "Ti", "Ti", "Ti", "Al", "Al", "Al", "Al", "Al", "Al", "Al", "Al", "Al", "Al", "Al", "Al", "Ti", "Ti", "Ti", "Ti", "Ti", "Ti", "Ti", "Ti", "Ti", "Ti", "Ti", "Ti", "C", "C", "C", "C", "C", "C", "C", "C", "C", "C", "C", "C", "Ti", "Ti", "Ti", "Ti", "Ti", "Ti", "Ti", "Ti", "Ti", "Ti", "Ti", "Ti", "Al", "Al", "Al", "Al", "Al", "Al", "Al", "Al", "Al", "Al", "Al", "Al"], "cartesian_positions_angstrom": [[-2.171, 8.584, -15.251], [-7.008, -5.271, -15.246], [-3.128, 5.815, -15.246], [-6.036, 5.263, -15.241], [-2.219, 0.802, -15.237], [-1.237, 3.609, -15.228], [-3.141, -1.947, -15.224], [-4.142, 3.029, -15.218], [-6.985, 2.5, -15.206], [-7.94, -0.302, -15.184], [-6.04, -2.507, -15.202], [-5.076, 0.253, -15.18], [-0.604, 0.258, -14.107], [-3.421, 7.486, -14.083], [-2.541, 2.47, -14.094], [-8.254, 1.386, -14.055], [-4.432, 4.689, -14.065], [-4.423, -3.068, -14.07], [-7.324, 4.182, -14.051], [-7.348, -3.615, -14.062], [-1.535, 5.272, -14.038], [-5.402, 1.931, -14.017], [-3.467, -0.3, -14.005], [-6.347, -0.876, -13.966], [-4.684, 6.368, -12.941], [-8.623, 3.104, -12.888], [-0.989, 1.896, -12.894], [-2.838, 4.129, -12.88], [-1.82, 6.967, -12.795], [-5.742, -4.143, -12.83], [-6.654, 0.811, -12.802], [-1.82, -0.876, -12.808], [-4.714, -1.45, -12.793], [-5.768, 3.647, -12.767], [-3.805, 1.35, -12.759], [-7.667, -1.994, -12.716], [-5.969, 5.846, -10.951], [-7.651, 2.039, -10.857], [-2.062, 5.406, -10.819], [-7.438, -4.346, -10.804], [-2.247, 2.745, -10.709], [-3.749, 7.184, -10.679], [-0.294, -0.19, -10.684], [-5.024, 0.003, -10.648], [-2.629, 0.368, -10.645], [-5.9, -2.415, -10.637], [-7.611, -0.349, -10.59], [-5.287, 2.35, -10.587], [-4.131, 4.44, -9.974], [-7.501, 4.259, -9.899], [-5.778, -3.271, -8.385], [-3.813, -0.018, -8.366], [-1.955, 3.301, -8.354], [-3.86, 6.77, -8.346], [-1.946, 9.954, -8.278], [-5.727, 3.246, -8.209], [-7.664, -0.048, -8.239], [-3.864, -2.21, -7.477], [-7.724, -2.273, -7.469], [-1.934, 1.108, -7.462], [-1.894, 7.742, -7.464], [-3.846, 4.469, -7.438], [-5.719, 1.046, -7.446], [-7.694, 4.433, -7.422], [-7.693, -2.221, -5.104], [-1.923, 7.773, -5.104], [-5.77, 1.11, -5.104], [-7.693, 4.442, -5.104], [-1.923, 1.11, -5.104], [-3.846, 4.442, -5.104], [-3.846, -2.221, -5.104], [-5.77, -1.11, -4.318], [-7.693, 2.221, -4.318], [-3.846, 2.221, -4.318], [-5.77, 5.552, -4.318], [-7.693, -4.442, -4.318], [-1.923, 5.552, -4.318], [-1.923, -1.11, -4.318], [-5.77, -1.11, -1.963], [-7.693, 2.221, -1.963], [-3.846, 2.221, -1.963], [-5.77, 5.552, -1.963], [-7.693, -4.442, -1.963], [-1.923, 5.552, -1.963], [-1.923, -1.11, -1.963], [-3.846, 0.0, -1.178], [-5.77, 3.331, -1.178], [-1.923, 3.331, -1.178], [-3.846, 6.662, -1.178], [-5.77, -3.331, -1.178], [-7.693, 0.0, -1.178], [-1.923, 9.993, -1.178], [-3.846, 0.0, 1.178], [-5.77, 3.331, 1.178], [-1.923, 3.331, 1.178], [-3.846, 6.662, 1.178], [-5.77, -3.331, 1.178], [-7.693, 0.0, 1.178], [-1.923, 9.993, 1.178], [-1.923, 1.11, 1.963], [-3.846, 4.442, 1.963], [-7.693, -2.221, 1.963], [-1.923, 7.773, 1.963], [-3.846, -2.221, 1.963], [-5.77, 1.11, 1.963], [-7.693, 4.442, 1.963], [-1.923, 1.11, 4.318], [-3.846, 4.442, 4.318], [-7.693, -2.221, 4.318], [-1.923, 7.773, 4.318], [-3.846, -2.221, 4.318], [-5.77, 1.11, 4.318], [-7.693, 4.442, 4.318], [-7.693, -4.442, 5.104], [-1.923, 5.552, 5.104], [-5.77, -1.11, 5.104], [-7.693, 2.221, 5.104], [-1.923, -1.11, 5.104], [-3.846, 2.221, 5.104], [-5.77, 5.552, 5.104], [-3.849, 2.2, 7.451], [-5.727, -1.059, 7.461], [-7.751, -4.394, 7.444], [-1.928, 5.542, 7.469], [-5.794, 5.556, 7.465], [-7.692, 2.222, 7.44], [-1.924, -1.139, 7.457], [-5.796, -3.295, 8.183], [-7.693, -0.071, 8.34], [-7.721, -6.59, 8.218], [-5.742, 3.34, 8.3], [-1.98, 3.348, 8.337], [-3.849, 6.561, 8.353], [-3.806, 0.028, 8.388], [-7.881, 2.397, 9.956], [-1.616, -1.072, 10.026], [-5.857, -2.961, 10.504], [-7.596, -0.955, 10.559], [-3.018, 3.13, 10.602], [-8.316, -3.346, 10.593], [-7.989, -5.678, 10.607], [-4.023, 6.196, 10.69], [-5.44, 3.286, 10.725], [-3.411, 0.707, 10.716], [-5.984, 0.853, 10.767], [-3.774, -1.991, 10.793], [-7.507, 4.699, 10.81], [-1.733, 7.39, 10.912], [-5.809, -1.339, 12.676], [-1.95, 1.954, 12.708], [-1.06, 4.762, 12.752], [-3.961, 4.208, 12.777], [-6.799, -4.149, 12.773], [-5.872, 6.357, 12.758], [-1.943, 9.657, 12.777], [-7.736, 0.813, 12.822], [-2.946, -0.805, 12.853], [-4.816, 1.435, 12.858], [-6.783, 3.556, 12.886], [-3.012, 6.967, 12.93], [-5.521, -3.033, 13.979], [-0.71, 3.076, 13.996], [-7.433, -0.836, 14.002], [-1.638, 0.293, 13.98], [-3.557, 2.533, 14.017], [-4.548, -0.26, 14.012], [-2.64, 5.284, 14.006], [-8.404, 4.164, 14.028], [-5.527, 4.722, 14.025], [-4.598, 7.506, 14.058], [-6.455, 1.927, 14.074], [-1.662, 8.047, 14.073], [-7.114, -2.486, 15.152], [-0.392, 1.408, 15.166], [-2.306, 3.629, 15.178], [-3.245, 0.857, 15.193], [-7.125, 5.296, 15.191], [-4.261, -1.936, 15.198], [-6.15, 0.259, 15.202], [-1.348, 6.374, 15.21], [-5.172, 3.066, 15.224], [-3.281, 8.627, 15.213], [-4.251, 5.833, 15.222], [-8.079, 2.498, 15.218], [-7.758, 0.831, 17.512], [-6.807, -4.15, 17.496], [-2.0, 9.735, 17.504], [-2.953, 6.944, 17.51], [-3.901, 4.172, 17.512], [-1.024, 4.719, 17.504], [-1.995, 1.946, 17.5], [-2.968, -0.822, 17.504], [-5.845, 6.394, 17.51], [-6.797, 3.625, 17.508], [-4.872, 1.382, 17.504], [-5.85, -1.395, 17.508], [-1.351, 6.386, 19.819], [-0.39, 1.392, 19.817], [-3.276, 8.607, 19.818], [-4.237, 5.832, 19.819], [-5.199, 3.055, 19.817], [-2.311, 3.61, 19.82], [-3.274, 0.834, 19.818], [-4.236, -1.942, 19.819], [-7.122, 5.277, 19.819], [-8.083, 2.5, 19.818], [-6.159, 0.279, 19.818], [-7.122, -2.497, 19.82], [-1.672, 8.051, 20.998], [-0.71, 3.055, 21.002], [-1.671, 0.279, 21.0], [-4.557, 7.496, 21.001], [-5.519, 4.72, 20.999], [-2.634, 5.275, 21.0], [-3.595, 2.499, 20.998], [-4.556, -0.276, 21.0], [-5.518, -3.052, 21.001], [-8.403, 4.165, 20.998], [-6.48, 1.944, 20.999], [-7.441, -0.832, 21.001], [-7.762, 0.834, 22.18], [-6.801, -4.164, 22.18], [-1.992, 9.715, 22.179], [-2.954, 6.941, 22.18], [-3.916, 4.164, 22.179], [-1.031, 4.72, 22.181], [-1.993, 1.944, 22.181], [-2.954, -0.832, 22.18], [-5.838, 6.385, 22.18], [-6.801, 3.609, 22.179], [-4.877, 1.389, 22.178], [-5.838, -1.387, 22.18], [-1.353, 6.382, 24.492], [-0.391, 1.385, 24.492], [-3.276, 8.603, 24.491], [-4.236, 5.827, 24.492], [-5.199, 3.051, 24.49], [-2.314, 3.607, 24.492], [-3.275, 0.831, 24.492], [-4.238, -1.945, 24.492], [-7.121, 5.273, 24.492], [-8.084, 2.496, 24.491], [-6.16, 0.276, 24.491], [-7.122, -2.5, 24.492], [-7.764, 0.829, 26.802], [-6.802, -4.168, 26.804], [-1.995, 9.712, 26.804], [-2.956, 6.936, 26.803], [-3.918, 4.16, 26.803], [-1.033, 4.716, 26.803], [-1.996, 1.939, 26.804], [-2.956, -0.837, 26.803], [-5.841, 6.381, 26.804], [-6.802, 3.605, 26.803], [-4.879, 1.384, 26.802], [-5.841, -1.392, 26.804], [-1.675, 8.046, 27.983], [-0.714, 3.05, 27.983], [-1.675, 0.273, 27.985], [-4.559, 7.49, 27.984], [-5.52, 4.715, 27.983], [-2.636, 5.27, 27.984], [-3.597, 2.494, 27.984], [-4.559, -0.281, 27.983], [-5.521, -3.057, 27.984], [-8.406, 4.161, 27.984], [-6.482, 1.94, 27.981], [-7.444, -0.836, 27.984], [-1.354, 6.38, 29.163], [-0.394, 1.386, 29.163], [-3.278, 8.6, 29.166], [-4.239, 5.825, 29.166], [-5.2, 3.048, 29.164], [-2.317, 3.605, 29.167], [-3.278, 0.828, 29.165], [-4.238, -1.946, 29.165], [-7.123, 5.27, 29.164], [-8.085, 2.495, 29.163], [-6.162, 0.277, 29.163], [-7.125, -2.502, 29.164], [-7.774, 0.822, 31.471], [-6.801, -4.173, 31.47], [-1.993, 9.717, 31.471], [-2.962, 6.938, 31.474], [-3.918, 4.156, 31.495], [-1.056, 4.703, 31.48], [-2.002, 1.945, 31.49], [-2.96, -0.822, 31.474], [-5.83, 6.389, 31.471], [-6.789, 3.591, 31.472], [-4.877, 1.388, 31.486], [-5.854, -1.389, 31.47]]}}, {"contact_face": "(0001)", "contact_strains_percent": [-4.8, -4.8], "area_angstrom2": 51.3, "formula": "C28Al21Si60Ti60", "electron_barrier_eV": 0.0, "hole_barrier_eV": 1.12, "interface_energy_J_per_m2": -0.11, "depth_of_the_deepest_atom_whose_bonding_differs_from_the_bulks_angstrom": 3.9, "k_mesh": [4, 4, 1], "largest_force_eV_per_angstrom": 0.103, "relaxation_settled": true, "thickest_mixed_layer_angstrom": 0.9, "contact_atoms": 109, "contact_atoms_over_3.6_angstrom_from_the_semiconductors": 82, "structure_from_the_learned_potential": {"lattice_angstrom": [[7.693, 0.0, 0.0], [-3.846, 6.662, 0.0], [-3.195, 2.195, 49.069]], "species": ["Ti", "Ti", "Ti", "Ti", "Ti", "Ti", "Ti", "C", "C", "C", "C", "C", "C", "C", "Ti", "Ti", "Ti", "Ti", "Ti", "Ti", "Ti", "Si", "Si", "Si", "Si", "Si", "Si", "Ti", "Ti", "Si", "Si", "Si", "Si", "Si", "Si", "Si", "Si", "Si", "Si", "Si", "Si", "Si", "Si", "Si", "Si", "Si", "Si", "Si", "Si", "Si", "Si", "Si", "Si", "Si", "Si", "Si", "Si", "Si", "Si", "Si", "Si", "Si", "Si", "Si", "Si", "Si", "Si", "Si", "Si", "Si", "Si", "Si", "Si", "Si", "Si", "Si", "Si", "Ti", "Ti", "Si", "Si", "Si", "Si", "Si", "Si", "Ti", "Ti", "Ti", "Ti", "Ti", "Ti", "Ti", "C", "C", "C", "C", "C", "C", "C", "Ti", "Ti", "Ti", "Ti", "Ti", "Ti", "Ti", "Al", "Al", "Al", "Al", "Al", "Al", "Al", "Ti", "Ti", "Ti", "Ti", "Ti", "Ti", "Ti", "C", "C", "C", "C", "C", "C", "C", "Ti", "Ti", "Ti", "Ti", "Ti", "Ti", "Ti", "Al", "Al", "Al", "Al", "Al", "Al", "Al", "Ti", "Ti", "Ti", "Ti", "Ti", "Ti", "Ti", "C", "C", "C", "C", "C", "C", "C", "Ti", "Ti", "Ti", "Ti", "Ti", "Ti", "Ti", "Al", "Al", "Al", "Al", "Al", "Al", "Al"], "cartesian_positions_angstrom": [[-1.728, 5.706, -15.218], [-0.093, 0.963, -15.216], [3.213, 4.775, -15.209], [2.673, 1.913, -15.207], [5.408, 2.846, -15.195], [0.464, 3.818, -15.193], [4.843, 0.003, -15.183], [1.564, 0.655, -14.048], [2.13, 3.531, -14.044], [-0.628, 2.52, -14.03], [2.645, 6.361, -14.03], [4.861, 4.445, -14.021], [-0.093, 5.379, -13.99], [4.302, 1.576, -13.982], [-3.385, 6.081, -12.881], [1.071, 2.286, -12.838], [3.774, 3.171, -12.807], [-1.196, 4.056, -12.793], [3.17, 0.265, -12.794], [1.573, 5.127, -12.728], [5.94, 1.257, -12.716], [-2.023, 5.522, -10.907], [-0.268, 2.037, -10.761], [2.412, 3.663, -10.689], [4.498, 0.225, -10.661], [5.231, 3.034, -10.608], [3.135, 6.202, -10.555], [2.018, 1.165, -10.059], [0.039, 4.437, -10.026], [3.926, 0.037, -8.319], [1.99, 3.367, -8.31], [3.795, 6.65, -8.319], [5.704, 3.297, -8.302], [1.92, 1.107, -7.488], [-0.017, 4.43, -7.476], [3.87, 4.475, -7.434], [5.803, 1.126, -7.426], [1.923, 1.11, -5.104], [0.0, 4.442, -5.104], [5.77, 1.11, -5.104], [3.846, 4.442, -5.104], [3.846, 2.221, -4.318], [1.923, 5.552, -4.318], [0.0, 2.221, -4.318], [-1.923, 5.552, -4.318], [3.846, 2.221, -1.963], [1.923, 5.552, -1.963], [0.0, 2.221, -1.963], [-1.923, 5.552, -1.963], [-1.923, 3.331, -1.178], [-3.846, 6.662, -1.178], [1.923, 3.331, -1.178], [0.0, 6.662, -1.178], [-1.923, 3.331, 1.178], [-3.846, 6.662, 1.178], [1.923, 3.331, 1.178], [0.0, 6.662, 1.178], [0.0, 4.442, 1.963], [1.923, 1.11, 1.963], [3.846, 4.442, 1.963], [5.77, 1.11, 1.963], [0.0, 4.442, 4.318], [1.923, 1.11, 4.318], [3.846, 4.442, 4.318], [5.77, 1.11, 4.318], [1.923, 5.552, 5.104], [3.846, 2.221, 5.104], [-1.923, 5.552, 5.104], [0.0, 2.221, 5.104], [-0.022, 2.259, 7.422], [3.825, 2.24, 7.437], [-1.933, 5.558, 7.473], [1.91, 5.522, 7.489], [5.743, 3.288, 8.269], [1.9, 3.245, 8.326], [-0.026, 0.088, 8.313], [3.858, 0.064, 8.326], [-1.979, 5.657, 10.021], [1.972, 5.575, 10.06], [5.793, 2.691, 10.542], [1.888, 2.557, 10.605], [0.002, 0.754, 10.639], [3.866, 0.515, 10.719], [-0.066, 4.21, 10.803], [3.877, 4.27, 10.896], [2.181, 0.666, 12.704], [0.02, 2.509, 12.739], [4.99, 1.57, 12.78], [-2.118, 4.389, 12.787], [3.36, 6.255, 12.808], [0.56, 5.451, 12.833], [2.728, 3.496, 12.905], [3.323, 1.883, 13.986], [-1.08, 5.721, 13.992], [0.572, 0.933, 14.003], [5.541, -0.002, 14.015], [-1.611, 2.832, 14.021], [1.09, 3.808, 14.029], [3.894, 4.726, 14.077], [-2.708, 6.023, 15.193], [6.631, 1.254, 15.195], [3.866, 0.313, 15.198], [1.667, 2.202, 15.198], [-0.531, 4.121, 15.207], [4.43, 3.141, 15.211], [2.216, 5.071, 15.225], [-2.174, 4.43, 17.523], [0.568, 5.386, 17.522], [2.222, 0.625, 17.517], [0.024, 2.526, 17.517], [3.325, 6.334, 17.522], [4.971, 1.569, 17.522], [2.769, 3.473, 17.523], [-2.726, 6.011, 19.836], [3.867, 0.3, 19.836], [1.668, 2.203, 19.835], [-0.529, 4.107, 19.835], [6.615, 1.252, 19.836], [4.416, 3.155, 19.835], [2.218, 5.059, 19.833], [-1.078, 5.693, 21.027], [5.516, -0.017, 21.026], [3.317, 1.886, 21.026], [1.12, 3.79, 21.026], [0.57, 0.935, 21.027], [-1.628, 2.838, 21.026], [3.867, 4.742, 21.026], [-2.177, 4.426, 22.222], [0.571, 5.378, 22.222], [2.22, 0.619, 22.223], [0.021, 2.523, 22.222], [3.318, 6.329, 22.222], [4.967, 1.571, 22.222], [2.769, 3.474, 22.222], [-2.727, 6.018, 24.536], [3.867, 0.308, 24.536], [1.669, 2.211, 24.536], [-0.529, 4.115, 24.536], [6.614, 1.259, 24.536], [4.416, 3.163, 24.536], [2.218, 5.066, 24.536], [-2.177, 4.428, 26.85], [0.571, 5.38, 26.849], [2.219, 0.622, 26.849], [0.021, 2.525, 26.849], [3.318, 6.332, 26.849], [4.967, 1.573, 26.85], [2.769, 3.477, 26.849], [-1.077, 5.696, 28.039], [5.517, -0.015, 28.04], [3.319, 1.889, 28.039], [1.121, 3.792, 28.039], [0.572, 0.937, 28.038], [-1.626, 2.84, 28.04], [3.869, 4.744, 28.039], [-2.726, 6.014, 29.236], [3.867, 0.304, 29.237], [1.669, 2.207, 29.235], [-0.528, 4.111, 29.236], [6.616, 1.255, 29.237], [4.416, 3.159, 29.238], [2.219, 5.061, 29.236], [-2.176, 4.432, 31.55], [0.572, 5.379, 31.551], [2.214, 0.624, 31.554], [0.021, 2.523, 31.552], [3.317, 6.326, 31.553], [4.966, 1.573, 31.544], [2.761, 3.473, 31.555]]}, "structure_relaxed_in_r2scan": {"lattice_angstrom": [[7.693, 0.0, 0.0], [-3.846, 6.662, 0.0], [-3.161, 2.188, 49.06]], "species": ["Ti", "Ti", "Ti", "Ti", "Ti", "Ti", "Ti", "C", "C", "C", "C", "C", "C", "C", "Ti", "Ti", "Ti", "Ti", "Ti", "Ti", "Ti", "Si", "Si", "Si", "Si", "Si", "Si", "Ti", "Ti", "Si", "Si", "Si", "Si", "Si", "Si", "Si", "Si", "Si", "Si", "Si", "Si", "Si", "Si", "Si", "Si", "Si", "Si", "Si", "Si", "Si", "Si", "Si", "Si", "Si", "Si", "Si", "Si", "Si", "Si", "Si", "Si", "Si", "Si", "Si", "Si", "Si", "Si", "Si", "Si", "Si", "Si", "Si", "Si", "Si", "Si", "Si", "Si", "Ti", "Ti", "Si", "Si", "Si", "Si", "Si", "Si", "Ti", "Ti", "Ti", "Ti", "Ti", "Ti", "Ti", "C", "C", "C", "C", "C", "C", "C", "Ti", "Ti", "Ti", "Ti", "Ti", "Ti", "Ti", "Al", "Al", "Al", "Al", "Al", "Al", "Al", "Ti", "Ti", "Ti", "Ti", "Ti", "Ti", "Ti", "C", "C", "C", "C", "C", "C", "C", "Ti", "Ti", "Ti", "Ti", "Ti", "Ti", "Ti", "Al", "Al", "Al", "Al", "Al", "Al", "Al", "Ti", "Ti", "Ti", "Ti", "Ti", "Ti", "Ti", "C", "C", "C", "C", "C", "C", "C", "Ti", "Ti", "Ti", "Ti", "Ti", "Ti", "Ti", "Al", "Al", "Al", "Al", "Al", "Al", "Al"], "cartesian_positions_angstrom": [[-1.746, 5.724, -15.189], [-0.119, 0.978, -15.18], [3.192, 4.791, -15.175], [2.656, 1.927, -15.165], [5.387, 2.869, -15.163], [0.445, 3.843, -15.163], [4.827, 0.023, -15.166], [1.547, 0.673, -14.009], [2.108, 3.546, -14.007], [-0.65, 2.545, -13.989], [2.626, 6.382, -13.997], [4.844, 4.465, -13.992], [-0.11, 5.402, -13.962], [4.289, 1.597, -13.951], [-3.405, 6.083, -12.829], [1.048, 2.298, -12.796], [3.762, 3.191, -12.764], [-1.204, 4.096, -12.754], [3.148, 0.284, -12.75], [1.545, 5.136, -12.698], [5.931, 1.271, -12.678], [-2.05, 5.528, -10.87], [-0.244, 1.99, -10.695], [2.353, 3.591, -10.72], [4.461, 0.288, -10.624], [5.242, 3.025, -10.599], [3.078, 6.136, -10.569], [2.021, 1.163, -9.989], [0.052, 4.45, -10.034], [3.911, 0.028, -8.296], [2.014, 3.359, -8.296], [3.784, 6.66, -8.388], [5.707, 3.304, -8.297], [1.92, 1.107, -7.452], [0.007, 4.417, -7.461], [3.877, 4.507, -7.439], [5.805, 1.122, -7.434], [1.923, 1.11, -5.104], [0.0, 4.442, -5.104], [5.77, 1.11, -5.104], [3.846, 4.442, -5.104], [3.846, 2.221, -4.318], [1.923, 5.552, -4.318], [0.0, 2.221, -4.318], [-1.923, 5.552, -4.318], [3.846, 2.221, -1.963], [1.923, 5.552, -1.963], [0.0, 2.221, -1.963], [-1.923, 5.552, -1.963], [-1.923, 3.331, -1.178], [-3.846, 6.662, -1.178], [1.923, 3.331, -1.178], [0.0, 6.662, -1.178], [-1.923, 3.331, 1.178], [-3.846, 6.662, 1.178], [1.923, 3.331, 1.178], [0.0, 6.662, 1.178], [0.0, 4.442, 1.963], [1.923, 1.11, 1.963], [3.846, 4.442, 1.963], [5.77, 1.11, 1.963], [0.0, 4.442, 4.318], [1.923, 1.11, 4.318], [3.846, 4.442, 4.318], [5.77, 1.11, 4.318], [1.923, 5.552, 5.104], [3.846, 2.221, 5.104], [-1.923, 5.552, 5.104], [0.0, 2.221, 5.104], [-0.012, 2.278, 7.428], [3.832, 2.236, 7.448], [-1.952, 5.586, 7.454], [1.884, 5.514, 7.469], [5.745, 3.317, 8.266], [1.91, 3.239, 8.364], [-0.071, 0.098, 8.299], [3.841, 0.057, 8.348], [-2.089, 5.689, 10.009], [2.01, 5.585, 10.022], [5.801, 2.758, 10.552], [1.825, 2.625, 10.642], [-0.08, 0.823, 10.64], [3.859, 0.405, 10.731], [-0.089, 4.313, 10.768], [3.855, 4.226, 10.899], [2.198, 0.654, 12.724], [0.034, 2.547, 12.729], [4.994, 1.588, 12.738], [-2.12, 4.406, 12.766], [3.364, 6.264, 12.781], [0.59, 5.444, 12.835], [2.739, 3.496, 12.901], [3.337, 1.888, 13.982], [-1.067, 5.729, 13.99], [0.587, 0.95, 13.996], [5.557, 0.014, 14.003], [-1.605, 2.843, 14.017], [1.108, 3.818, 14.042], [3.901, 4.74, 14.07], [-2.7, 6.036, 15.186], [6.642, 1.266, 15.188], [3.884, 0.325, 15.203], [1.682, 2.207, 15.204], [-0.524, 4.131, 15.205], [4.437, 3.148, 15.208], [2.231, 5.085, 15.232], [-2.179, 4.434, 17.52], [0.572, 5.387, 17.525], [2.23, 0.626, 17.52], [0.024, 2.532, 17.518], [3.328, 6.346, 17.526], [4.978, 1.569, 17.519], [2.774, 3.472, 17.525], [-2.712, 6.021, 19.845], [3.882, 0.312, 19.841], [1.683, 2.215, 19.844], [-0.516, 4.12, 19.844], [6.63, 1.263, 19.844], [4.431, 3.166, 19.842], [2.234, 5.07, 19.841], [-1.066, 5.708, 21.035], [5.528, -0.004, 21.034], [3.33, 1.9, 21.034], [1.132, 3.804, 21.034], [0.583, 0.948, 21.035], [-1.616, 2.852, 21.035], [3.88, 4.755, 21.034], [-2.168, 4.441, 22.227], [0.581, 5.392, 22.226], [2.23, 0.634, 22.226], [0.031, 2.538, 22.226], [3.328, 6.344, 22.227], [4.976, 1.585, 22.225], [2.779, 3.489, 22.226], [-2.708, 6.03, 24.544], [3.887, 0.319, 24.545], [1.687, 2.223, 24.545], [-0.51, 4.126, 24.545], [6.634, 1.27, 24.545], [4.436, 3.174, 24.544], [2.238, 5.077, 24.546], [-2.169, 4.439, 26.862], [0.578, 5.391, 26.863], [2.227, 0.631, 26.864], [0.028, 2.535, 26.863], [3.326, 6.343, 26.863], [4.975, 1.584, 26.864], [2.776, 3.487, 26.865], [-1.068, 5.705, 28.056], [5.526, -0.005, 28.055], [3.327, 1.899, 28.056], [1.13, 3.802, 28.055], [0.58, 0.947, 28.056], [-1.618, 2.85, 28.056], [3.877, 4.754, 28.055], [-2.715, 6.02, 29.246], [3.879, 0.31, 29.244], [1.68, 2.214, 29.247], [-0.517, 4.117, 29.246], [6.627, 1.26, 29.25], [4.428, 3.166, 29.247], [2.23, 5.069, 29.247], [-2.173, 4.432, 31.569], [0.577, 5.383, 31.567], [2.217, 0.623, 31.568], [0.025, 2.521, 31.569], [3.323, 6.324, 31.572], [4.968, 1.572, 31.562], [2.762, 3.472, 31.57]]}}], "notes_on_the_results": {"notes": ["at electron barriers under 0.11 eV the Fermi level is inside r²SCAN's own conduction band, whose electrons may hold the barrier up", "a negative interface energy may mean that the two crystals gain by reacting, or may come from where a free chemical potential was put in its range. The barrier is that of the arrangements found, and another search could give a different one", "the search could add or remove atoms at the chemical potentials given, as if from a reservoir, and the interface energy includes what that gained; had the two crystals been their only source, with pure elements left over, the same cells would give 1.63 J/m², or less if those elements reacted in turn"]}, "run_times": ["structure search with the learned potential PET-MAD, 2 runs (169 to 292 atoms): 707 to 1,886 s each on 16 vCPUs (AMD EPYC, Intel Xeon).", "r²SCAN relaxation in our DFT code (292 atoms): 395 s on 60 vCPUs (AMD EPYC).", "r²SCAN single point in our DFT code (292 atoms): 2,164 s on 60 vCPUs (Intel Xeon).", "r²SCAN relaxation in our DFT code (169 atoms): 169 s on 16 vCPUs (AMD EPYC).", "r²SCAN single point in our DFT code (169 atoms): 144 s on 16 vCPUs (AMD EPYC)."]}